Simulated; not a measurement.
{"formula": "BaMg2(PO4)2", "space_group": "P-3", "property": "relaxed structure and formation energy", "method": {"name": "r²SCAN", "program": "dft", "known_error": "On oxides and halides in our tests, it missed measured formation enthalpies by 0.07 eV per atom and volumes by 1% on average. Its competing phases and elements may have used any of our builds. Put on one zero, their energies agreed within 0.13 meV per atom in nine of ten, but about one magnetic run in fifty ended in another state."}, "notes": ["A learned potential took the relaxation's first steps, and DFT finished it. No distortion of lower symmetry was looked for, except any that an order of spins or orbitals brings, so the crystal may be unstable against one.", "The hull is built from a list of measured and predicted phases of these elements, in the same method. Most of those were relaxed by a learned potential and then loosely by DFT, which in a few left the potential's cell as it was.", "A label such as O1 counts that element's sites, in the structure's order.", "The formation energy is relative to bcc Ba, hcp Mg, black P (measured enthalpies usually start from red P or else from white P, which lies higher) and O₂ molecules.", "The gap in r²SCAN is typically 20 to 30% too narrow, by our tests."], "structure": {"cell": {"a": 5.338, "c": 8.069}, "sites": [["Ba", "1a", 0, 0, 0], ["Mg", "2d", "1/3", "2/3", 0.3099], ["P", "2d", "1/3", "2/3", 0.7309], ["O", "2d", "1/3", "2/3", 0.5435], ["O", "6g", 0.0337, 0.438, 0.7984]], "relaxed_in": "r²SCAN", "before_relaxation": {"source": "a calculated one, made by putting other elements into a structure from the Materials Project or the Crystallography Open Database and relaxing it with the learned potential PET-OMat", "space_group": "P-3", "cell": {"a": 5.39, "c": 8.17}, "sites": [["Ba", "1a", 0, 0, 0], ["Mg", "2d", "1/3", "2/3", 0.3102], ["P", "2d", "1/3", "2/3", 0.7296], ["O", "2d", "1/3", "2/3", 0.5433], ["O", "6g", 0.0347, 0.4359, 0.7972]]}}, "values": {"formation_energy_eV_per_atom": -2.941, "energy_above_hull_meV_per_atom": 26, "cohesive_energy_eV_per_atom": 5.63, "band_gap_eV": 5.49, "gap_is_direct": true, "least_direct_gap_eV": 5.49, "density_g_per_cm3": 3.13, "volume_Å3_per_atom": 15.32, "magnetic_order": "none", "dimensions_of_bonding": 3, "is_polar": false, "nearest_neighbours_Å": {"P–O": 1.51, "Mg–O": 1.89, "Ba–O": 2.78}, "neighbours": {"Ba": "6 O at 2.78 Å [BaO₆ octahedron; 6 more O at 3.50 Å]", "Mg": "4 O (1 at 1.89 and 3 at 1.95 Å) [MgO₄ tetrahedron, angles 102 to 117°]", "P": "4 O (1 at 1.51 and 3 at 1.55 Å)", "O1": "1 P at 1.51 Å and 1 Mg at 1.89 Å", "O2": "1 P at 1.55 Å, 1 Mg at 1.95 Å and 1 Ba at 2.78 Å"}, "shortest_distances_of_other_pairs_Å": {"Ba–Mg": 3.97}, "lowest_mixture_of_other_formulas": [{"formula": "Mg3(PO4)2", "space_group": "P2_1/c", "share_of_atoms": 0.5, "formation_energy_eV_per_atom": -2.855, "structure_is_from": "the Materials Project"}, {"formula": "Ba2Mg(PO4)2", "space_group": "P2_1/c", "share_of_atoms": 0.5, "formation_energy_eV_per_atom": -3.055, "structure_is_from": "the Materials Project"}], "energy_above_that_mixture_meV_per_atom": 14}, "notes_on_the_results": {"notes": ["Through its 6 O, Ba shares corners with 6 Mg and 6 P. Through its 4 O, Mg shares corners with 3 Ba and 4 P. Through its 4 O, P shares corners with 3 Ba and 4 Mg.", "The crystal lies 26 meV per atom above another structure of this formula, one from OQMD in space group R-3. That structure has a formation energy of −2.967 eV per atom and 12.1 Å³ per atom, and is listed with 13 atoms in its primitive cell. On its own mesh of k-points, that structure's gap is 6.4 eV in r²SCAN.", "No moments survive from a start with parallel spins.", "The band gap is direct, at Γ. The valence bands are as high at a point near k = (0.67, −0.33, 0.06), to within 0.01 eV. Here k is in the reciprocal axes of the conventional cell."]}, "run_times": {"relaxation_and_ground_state": ["The learned potential PET-MAD, first guess at the structure, which DFT may not use (13 atoms): 11 s on 4 vCPUs (Intel Xeon).", "r²SCAN single point (13 atoms, 48 k-points, spin-polarised): 9 s on 4 vCPUs (AMD EPYC 9R14).", "r²SCAN single point (13 atoms, 192 k-points): 9 s on 16 vCPUs (AMD EPYC).", "r²SCAN relaxation (13 atoms, 48 k-points, 6 steps): 7 s on 4 vCPUs (AMD EPYC 9R45).", "r²SCAN single point with band energies (13 atoms, 48 k-points, bands at 53 k-points): 5 s on 16 vCPUs (AMD EPYC).", "r²SCAN single point with band energies (13 atoms, 48 k-points, bands at 29 k-points): 10 s on 4 vCPUs (Intel Xeon Platinum 8488C).", "Together these used 6.2 vCPU-minutes."]}}